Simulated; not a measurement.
{"formula": "Ag3Sn", "space_group": "Pmmn", "property": "dilute substitutional solute", "of": {"solute": "Si"}, "method": {"name": "r²SCAN supercell, relaxed in a fixed cell and corrected for its strain", "program": "dft", "known_error": "In pure non-magnetic metals, plain r²SCAN missed 22 measured heats of solution by 0.13 eV on average and up to 0.5, 32 changes of volume by 0.6 Å³ and up to 3.8, with transition metals' the worst, and 18 bindings with a vacancy by 0.07 eV and up to 0.2, and all three heats at saturation were 0.3 to 0.7 eV too high; no compound was checked."}, "notes": ["One atom of Si took the place of one of Sn or Ag in a supercell of 48 atoms that repeats every 9.3 Å, and the atoms were relaxed in the fixed cell. Each of three unlike sites was calculated.", "No site between the atoms was calculated. Each relaxation kept its starting symmetry, so a lower form with less would have been missed. Zero-point motion and the entropy of vibrations are left out.", "An element's sites are numbered in the order in which the structure lists them.", "The values leave out spin–orbit coupling.", "The remaining notes are on the crystal's structure and ground state.", "r²SCAN puts grey tin, the reference for Sn, about 0.1 eV per atom too far below white tin, the metal (against the real difference in Mehl et al., arXiv:2010.07168). So a metal's formation energy can be about 0.1 eV too high for each Sn atom, as our fit to measured intermetallics also finds, with a wide scatter. That changes its energy above the hull only where elemental Sn is a competing phase."], "structure": {"origin_choice": 2, "cell": {"a": 4.801, "b": 6.005, "c": 5.219}, "sites": [["Ag", "2a", 0.25, 0.25, 0.1731], ["Ag", "4e", 0.25, 0.0004, 0.6623], ["Sn", "2b", 0.25, 0.75, 0.1679]], "relaxed_in": "r²SCAN", "starting_structure": "a measured one from the Crystallography Open Database"}, "values": {"replaces": "Sn", "heat_of_solution_from_its_element_eV": 0.89, "chemical_potential_of_the_replaced_atom_for_that_heat_from_its_element_eV": 0.0, "heat_of_solution_at_saturation_eV": 0.89, "change_of_volume_Å3_per_solute_atom": -8.1}, "ground_state": {"method": "r²SCAN", "program": "dft", "energy_above_hull_meV_per_atom": 19, "magnetic_order": "none"}, "notes_on_the_results": {"notes": ["Its heat of solution on Sn is 0.89 eV, counted from Si (space group Fd-3m). That is for the growth of the host that favours the solute most, with a chemical potential, counted from the element at 0 K, of 0.00 eV for Sn, in equilibrium with elemental Ag. It would be 1.43 eV on Ag2 and 1.45 eV on Ag1, in the growth that favours each. None of the compounds of Si that were calculated would form first in that growth, so the heat at saturation is the same. The higher that is, the less dissolves.", "Relaxing moves the nearest atoms: 12 Ag by 0.07 Å inwards on average. By the cell's stress and the host's bulk modulus, each atom of Si would shrink the crystal by 8.1 Å³, or 43% of a mean atom's volume. For the fixed cell's strain, 0.01 eV has been taken off its energy there. No moment was put on the solute."]}, "run_times": {"this_property": ["Choice of a supercell: 3 s on 16 vCPUs (Intel Xeon).", "r²SCAN single point, 10 runs: from 12 s (8 atoms, 1,134 k-points) to 5.2 min (48 atoms, 189 k-points) on 16 vCPUs (AMD EPYC), summing to 18 min.", "r²SCAN relaxation in a fixed cell, 6 runs (48 atoms, 18 k-points): from 39 s (3 steps) to 63 s (5 steps) on 16 vCPUs (AMD EPYC), summing to 5.2 min.", "Together these used 6.2 vCPU-hours.", "Its runs, timed or not, include those on the perfect crystal, but not any shared ones behind its elements' energies and its competing phases."]}}